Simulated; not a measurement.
{"formula": "AgZnF4", "space_group": "P2_1/c", "property": "shifts of the vibrations at Γ with pressure", "method": {"name": "harmonic modes at Γ, from force constants by displacements in r²SCAN, in cells with 2% less and more volume, with the shape and atoms relaxed, in the same magnetic order", "program": "The DFT code, with our own scripts for the modes and their slopes", "known_error": "We haven't tested a magnet's slopes against measurement, but in 14 insulators without moments, half of 62 measured slopes, all under 10 cm⁻¹ per GPa, were met within 0.4."}, "notes": ["A Grüneisen parameter is −d ln ν/d ln V, and a slope is that times the frequency over the bulk modulus, both at zero pressure and 0 K.", "In our tests, two codes' Grüneisen parameters differed by up to 0.15 for lines above 170 cm⁻¹, and mostly by up to 0.4 for those from 90 to 150, and none under 90 was compared. For a line near 90 cm⁻¹ that pressure softens fast, they were −5.9 and −4.4.", "Polar modes are taken at their transverse frequencies.", "The magnetic order lowers the symmetry, and so splits some lines. Their means are given.", "The cell's angles change too, so the axes' changes needn't add up to the volume's.", "The remaining notes are on the crystal's structure and ground state.", "r²SCAN can choose the wrong magnetic order, or give one to a crystal that really has none."], "caution": "Some of these results are doubtful; see the notes after them.", "values": {"highest_mode_slope_cm-1_per_GPa": 6.2, "highest_mode_gruneisen_parameter": 1.01, "least_gruneisen_parameter_of_modes_from_50_cm-1": null, "modes": [{"frequency_cm-1": 62, "symmetry": "Au", "allowed_in": "infrared", "gruneisen_parameter": -1.8, "slope_cm-1_per_GPa": -1.4, "kinetic_energy_and_motion": "Ag 60%, F 21%, Zn 19%"}, {"frequency_cm-1": 68, "symmetry": "Ag", "allowed_in": "Raman", "gruneisen_parameter": null, "slope_cm-1_per_GPa": null, "kinetic_energy_and_motion": "F 100%"}, {"frequency_cm-1": 69, "symmetry": "Bu", "allowed_in": "infrared", "gruneisen_parameter": -2.1, "slope_cm-1_per_GPa": -1.8, "kinetic_energy_and_motion": "Ag 50%, F 27%, Zn 23%"}, {"frequency_cm-1": 109, "symmetry": "Bu", "allowed_in": "infrared", "gruneisen_parameter": 0.4, "slope_cm-1_per_GPa": 0.6, "kinetic_energy_and_motion": "Ag 43%, Zn 39%, F 17%"}, {"frequency_cm-1": 118, "symmetry": "Au", "allowed_in": "infrared", "gruneisen_parameter": 0.6, "slope_cm-1_per_GPa": 0.8, "kinetic_energy_and_motion": "Ag 70%, Zn 18%"}, {"frequency_cm-1": 122, "symmetry": "Bg", "allowed_in": "Raman", "gruneisen_parameter": 0.6, "slope_cm-1_per_GPa": 0.9, "kinetic_energy_and_motion": "F 100%; stretches Ag–F"}, {"frequency_cm-1": 124, "symmetry": "Au", "allowed_in": "infrared", "gruneisen_parameter": 1.3, "slope_cm-1_per_GPa": 2.0, "kinetic_energy_and_motion": "Zn 66%, Ag 26%"}, {"frequency_cm-1": 141, "symmetry": "Bu", "allowed_in": "infrared", "gruneisen_parameter": 0.3, "slope_cm-1_per_GPa": 0.6, "kinetic_energy_and_motion": "F 73%, Ag 17%"}, {"frequency_cm-1": 147, "symmetry": "Ag", "allowed_in": "Raman", "gruneisen_parameter": -0.5, "slope_cm-1_per_GPa": -0.8, "kinetic_energy_and_motion": "F 100%; stretches Ag–F"}, {"frequency_cm-1": 152, "symmetry": "Au", "allowed_in": "infrared", "gruneisen_parameter": -0.4, "slope_cm-1_per_GPa": -0.8, "kinetic_energy_and_motion": "F 69%, Ag 23%"}, {"frequency_cm-1": 159, "symmetry": "Ag", "allowed_in": "Raman", "gruneisen_parameter": null, "slope_cm-1_per_GPa": null, "kinetic_energy_and_motion": "F 100%"}, {"frequency_cm-1": 168, "symmetry": "Bg", "allowed_in": "Raman", "gruneisen_parameter": 2.1, "slope_cm-1_per_GPa": 4.4, "kinetic_energy_and_motion": "F 100%"}, {"frequency_cm-1": 168, "symmetry": "Bu", "allowed_in": "infrared", "gruneisen_parameter": -0.5, "slope_cm-1_per_GPa": -1.1, "kinetic_energy_and_motion": "F 72%, Zn 24%"}, {"frequency_cm-1": 169, "symmetry": "Au", "allowed_in": "infrared", "gruneisen_parameter": -1.0, "slope_cm-1_per_GPa": -2.1, "kinetic_energy_and_motion": "F 83%"}, {"frequency_cm-1": 208, "symmetry": "Bu", "allowed_in": "infrared", "gruneisen_parameter": 1.57, "slope_cm-1_per_GPa": 4.0, "kinetic_energy_and_motion": "Zn 59%, Ag 24%, F 17%"}, {"frequency_cm-1": 214, "symmetry": "Au", "allowed_in": "infrared", "gruneisen_parameter": 1.35, "slope_cm-1_per_GPa": 3.5, "kinetic_energy_and_motion": "F 48%, Zn 28%, Ag 24%"}, {"frequency_cm-1": 218, "symmetry": "Au", "allowed_in": "infrared", "gruneisen_parameter": 2.4, "slope_cm-1_per_GPa": 6.4, "kinetic_energy_and_motion": "Zn 81%"}, {"frequency_cm-1": 218, "symmetry": "Bg", "allowed_in": "Raman", "gruneisen_parameter": 0.87, "slope_cm-1_per_GPa": 2.3, "kinetic_energy_and_motion": "F 100%"}, {"frequency_cm-1": 231, "symmetry": "Bu", "allowed_in": "infrared", "gruneisen_parameter": 1.42, "slope_cm-1_per_GPa": 4.0, "kinetic_energy_and_motion": "Ag 43%, Zn 33%, F 24%; stretches Ag–F"}, {"frequency_cm-1": 253, "symmetry": "Ag", "allowed_in": "Raman", "gruneisen_parameter": 3.47, "slope_cm-1_per_GPa": 10.7, "kinetic_energy_and_motion": "F 100%; stretches Zn–F"}, {"frequency_cm-1": 274, "symmetry": "Bg", "allowed_in": "Raman", "gruneisen_parameter": 1.67, "slope_cm-1_per_GPa": 5.6, "kinetic_energy_and_motion": "F 100%; stretches Zn–F and Ag–F"}, {"frequency_cm-1": 296, "symmetry": "Bu", "allowed_in": "infrared", "gruneisen_parameter": 1.18, "slope_cm-1_per_GPa": 4.3, "kinetic_energy_and_motion": "F 83%; stretches Ag–F and Zn–F"}, {"frequency_cm-1": 315, "symmetry": "Bu", "allowed_in": "infrared", "gruneisen_parameter": 0.95, "slope_cm-1_per_GPa": 3.6, "kinetic_energy_and_motion": "F 50%, Zn 35%, Ag 15%; stretches Zn–F and Ag–F"}, {"frequency_cm-1": 317, "symmetry": "Ag", "allowed_in": "Raman", "gruneisen_parameter": 1.64, "slope_cm-1_per_GPa": 6.3, "kinetic_energy_and_motion": "F 100%; stretches Ag–F"}, {"frequency_cm-1": 318, "symmetry": "Au", "allowed_in": "infrared", "gruneisen_parameter": 0.65, "slope_cm-1_per_GPa": 2.5, "kinetic_energy_and_motion": "F 83%; stretches Ag–F"}, {"frequency_cm-1": 326, "symmetry": "Au", "allowed_in": "infrared", "gruneisen_parameter": 1.44, "slope_cm-1_per_GPa": 5.7, "kinetic_energy_and_motion": "F 65%, Zn 24%; stretches Zn–F and Ag–F"}, {"frequency_cm-1": 360, "symmetry": "Au", "allowed_in": "infrared", "gruneisen_parameter": 2.63, "slope_cm-1_per_GPa": 11.6, "kinetic_energy_and_motion": "F 90%; stretches Zn–F"}, {"frequency_cm-1": 361, "symmetry": "Bu", "allowed_in": "infrared", "gruneisen_parameter": 2.73, "slope_cm-1_per_GPa": 12.1, "kinetic_energy_and_motion": "F 91%; stretches Zn–F"}, {"frequency_cm-1": 363, "symmetry": "Bg", "allowed_in": "Raman", "gruneisen_parameter": 2.06, "slope_cm-1_per_GPa": 9.1, "kinetic_energy_and_motion": "F 100%; stretches Zn–F"}, {"frequency_cm-1": 459, "symmetry": "Ag", "allowed_in": "Raman", "gruneisen_parameter": 0.83, "slope_cm-1_per_GPa": 4.7, "kinetic_energy_and_motion": "F 100%; stretches Ag–F and Zn–F"}, {"frequency_cm-1": 497, "symmetry": "Bg", "allowed_in": "Raman", "gruneisen_parameter": 1.08, "slope_cm-1_per_GPa": 6.6, "kinetic_energy_and_motion": "F 100%; stretches Zn–F and Ag–F"}, {"frequency_cm-1": 501, "symmetry": "Au", "allowed_in": "infrared", "gruneisen_parameter": 1.05, "slope_cm-1_per_GPa": 6.5, "kinetic_energy_and_motion": "F 86%; stretches Ag–F and Zn–F"}, {"frequency_cm-1": 502, "symmetry": "Bu", "allowed_in": "infrared", "gruneisen_parameter": 1.01, "slope_cm-1_per_GPa": 6.2, "kinetic_energy_and_motion": "F 86%; stretches Ag–F and Zn–F"}], "bulk_modulus_GPa": 82, "percent_change_of_axes_for_1_percent_of_volume": {"a": 0.36, "b": 0.13, "c": 0.68}}, "structure": {"cell": {"a": 5.667, "b": 4.917, "c": 5.791, "beta": 106.8}, "sites": [["Ag", "2a", 0, 0, 0], ["Zn", "2d", 0.5, 0, 0.5], ["F", "4e", 0.1707, 0.1686, 0.4062], ["F", "4e", 0.3639, 0.6986, 0.6757]], "relaxed_in": "r²SCAN", "starting_structure": "a calculated one, made by putting other elements into a structure from the Materials Project or the Crystallography Open Database and relaxing it with the learned potential PET-OMat"}, "ground_state": {"method": "r²SCAN", "program": "dft", "energy_above_hull_meV_per_atom": 29, "magnetic_order": "antiferromagnetic"}, "notes_on_the_results": {"notes": ["The lines at 68 and 159 cm⁻¹ move too unevenly on the two sides to have a single slope. Squeezing and stretching give Grüneisen parameters of −0.71 and −4.03 at 68 cm⁻¹; 2.26 and 1.11 at 159 cm⁻¹. Any other figure for such a line is the mean of the two sides', and counts as no value.", "A separate calculation of its harmonic spectrum, by frozen waves, found no imaginary mode at its own wavevectors.", "The remaining notes are on the crystal's structure and ground state.", "Started from a learned potential's guess instead, DFT relaxes the crystal into another form, with space group P2_1/c and 12.16 Å³ per atom, which is 3 meV per atom lower.", "Without a U, the gap in r²SCAN of a compound with moments on an open d shell can be several times too narrow."]}, "run_times": {"this_property": ["r²SCAN relaxation in a fixed cell, 9 runs (24 atoms, 120 k-points, spin-polarised): from 36 s (3 steps) to 66 s (4 steps) on 16 vCPUs (AMD EPYC), summing to 7.3 min.", "r²SCAN finite-difference Γ-point phonons with their ground state, 3 runs (24 atoms, 80 k-points, spin-polarised): 5.3 to 15 min each on 16 vCPUs, summing to 27 min.", "Together these used 9.0 vCPU-hours."]}}